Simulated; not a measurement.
{"formula": "MgHgZn2Se4", "space_group": "I-42m", "property": "point defect", "of": {"defect": "N on Se's site"}, "method": {"name": "r²SCAN+rVV10 supercell at one k-point, searched from several starting structures in PBEsol, corrected for its size, and set against HSE06's band edges", "program": "VASP 6.6.1, with our DFT code for the band edges and the permittivity, and pydefect 0.10.1 for the correction", "known_error": "Twenty-four acceptors' levels were 0.26 eV from measured ones on average, and mostly too deep, and localised holes were up to 0.8 eV too deep; formation energies were 0.5 eV off for Schottky and Frenkel pairs, nearly all in halides, and a like calculation of neutral oxygen vacancies was 0.8 eV off."}, "notes": ["Charges from +3 to −1 were calculated, in a supercell of 48 atoms whose images lie 10.9 Å apart. There, at one mean-value k-point, away from Γ, VASP relaxed 15 defect structures with PBEsol, and then, with r²SCAN+rVV10, the best at each charge that the defect held. A relaxation stops, often at its first step in the second functional, once it is predicted to gain under 4 meV more in the first or 8 meV in the second, and that gain is counted. One that runs out of steps may have up to 50 meV left. The size correction (after Kumagai and Oba) uses a static permittivity of 10.7 to 10.8 by axis.", "N₂ is taken as no richer than at 1000 K and 1 bar, and all else is at 0 K.", "Only the nearest neighbours are listed, so longer bonds may be left out.", "The remaining notes are on the crystal's structure and ground state.", "The gap in r²SCAN+rVV10 is typically 20 to 30% too narrow, by our tests.", "With spin–orbit coupling a gap in r²SCAN+rVV10 is usually too narrow, so it needn't be nearer the real one than the gap without."], "caution": "Some of these results are doubtful; see the notes after them.", "values": {"host_band_gap_eV": 1.98, "stable_charges": [0, -1], "further_charges_may_be_stable": true, "transition_levels": [{"charges": "0/-1", "above_valence_band_eV": 0.12, "below_conduction_band_eV": 1.85}], "formation_energy_with_fermi_level_at_valence_band_top_eV": {"+1": 4.24, "0": 3.94, "-1": 4.06}, "formation_energy_with_fermi_level_in_mid_gap_eV": 3.08, "growth_for_these_energies": {"favours_the_defect": "most", "chemical_potentials_from_elements_at_0_K_eV": {"N": -1.03, "Se": -0.51}, "in_equilibrium_with": ["the phases into which the crystal would decompose, in its place", "elemental Hg", "N₂ gas at 1000 K and 1 bar", "solid HgSe from the Materials Project"]}, "unpaired_electrons": {"0": 1, "-1": 0}}, "structure": {"cell": {"a": 5.789, "c": 11.845}, "sites": [["Mg", "2a", 0, 0, 0], ["Hg", "2b", 0, 0, 0.5], ["Zn", "4d", 0, 0.5, 0.25], ["Se", "8i", 0.2421, 0.2421, 0.1352]], "relaxed_in": "r²SCAN+rVV10", "starting_structure": "a calculated one from the Alexandria database"}, "ground_state": {"method": "r²SCAN+rVV10", "program": "our DFT code", "energy_above_hull_meV_per_atom": 29, "magnetic_order": "none"}, "notes_on_the_results": {"notes": ["Aligned by the mean electrostatic potential, HSE06's valence-band top lies 0.30 eV below r²SCAN+rVV10's, and its conduction-band bottom 0.23 eV above r²SCAN+rVV10's, whose gap is 1.45 eV with the supercell's settings. These values leave out spin–orbit coupling, which narrows the ground state's gap by 0.11 eV. Unless it is said below, a deep level stays put while those edges move, so its depth changes by that edge's shift.", "At the level (0/−1) the hole is localised on and around one N (one with 1 Hg, 1 Mg and 2 Zn neighbours), though it is at the point of spreading. Its energy is taken from the orbital that it empties, in the distorted cell with that orbital filled, since r²SCAN would spread it out, and moves with the valence-band top from r²SCAN to HSE06. In our tests holes that spread this far over their neighbours came out 0.2 to 0.3 eV too deep in a cell of the usual size. So this acceptor may really be shallow. It isn't known whether the defect can turn positive, since no starting structure put a second hole into the first one's distortion.", "At a charge of −1, it has 2 Zn at 1.96 Å, 1 Mg at 2.03 Å and 1 Hg at 2.21 Å, where Se had 2 Zn at 2.46 Å, 1 Mg at 2.55 Å and 1 Hg at 2.65 Å. At a charge of 0 the defect has the localised hole. 22% of its orbital is on one N, with 13% on one Se and 8% on one Hg nearby. The N's 2 bonds to Zn, of 1.96 Å, hardly change, its bond to Mg, of 2.03 Å, lengthens by 0.08 Å, and its bond to Hg, of 2.21 Å, lengthens by 0.05 Å.", "At a charge of +1 it or the atoms near it can rearrange, but the best such structure that was found misses being stable by 0.29 eV where it comes nearest: it has 1 Se at 2.00 Å, 2 Zn at 2.03 Å and 1 Mg at 2.11 Å, where Se had 2 Zn at 2.46 Å, 1 Mg at 2.55 Å and 1 Hg at 2.65 Å (of which 1 Hg is now 4.20 Å away), and lies 1.1 Å off the site, and one Se atom has moved 1.0 Å towards the defect's site.", "These energies put the crystal 29 meV per atom above its competing phases of other formulas, which is within the functional's error, so it is taken as level with them, which narrows the chemical potentials' range or fixes them.", "These further numbers aren't settled. The distortion that traps the hole costs 0.22 eV, so that its light would peak at 1.63 eV."]}, "run_times": {"this_property": ["Our DFT code, r²SCAN single point, 2 runs (8 atoms): 5 s (75 k-points) and 17 s (200 k-points) on 4 vCPUs (AMD EPYC).", "Our DFT code, r²SCAN single point with band energies, 2 runs (8 atoms, 75 k-points): 11 s (bands at 3 k-points) and 13 s (bands at 49 k-points) on 4 vCPUs (AMD EPYC).", "Our DFT code, HSE06 single point (8 atoms, 75 k-points): 39 s on 16 vCPUs (AMD EPYC).", "Our DFT code, r²SCAN single point with band energies (8 atoms, 5×5×5 k-mesh, bands at 4 k-points): 11 s on 4 vCPUs (AMD EPYC).", "Our DFT code, r²SCAN DFPT Γ-point phonons, permittivity and Born charges with their ground state (8 atoms, 147 k-points, further k-points of its own for the field's response): 54 s on 16 vCPUs (AMD EPYC).", "pydefect, finite-size charge corrections, 23 runs: 2 to 5 s each on 4 vCPUs (AMD EPYC), summing to 78 s.", "Its runs, timed or not, include those on the perfect crystal, and any on an element, but not those behind its hull of competing phases."]}}